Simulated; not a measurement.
{"formula": "U2PH2Se", "space_group": "P-3m1", "property": "Bader charges", "method": {"name": "r²SCAN, with Bader's analysis of the density", "program": "our DFT code", "known_error": "In our tests on over 100 crystals, our DFT code's and VASP's mean charges of an element differed by 0.01 e in the median, and by about 0.3 e at most, in perchlorates, where our DFT code's match a calculation with all the electrons."}, "notes": ["A Bader charge is not an oxidation state: in a salt it's usually smaller, and in an alloy it also counts how the atoms share the space.", "Our own script averages the atoms' charges, and gives any maximum of the density on a bond between two like atoms of a non-metal or metalloid to those atoms.", "Electrons between the atoms, as in an electride, count as an atom's unless the density has a maximum there.", "The values leave out spin–orbit coupling.", "The remaining notes are on the crystal's structure and ground state.", "A partly filled 5f shell has several states in r²SCAN, and a calculation can end in one that is up to 0.1 eV per atom above the lowest, with another gap and another ranking of the magnetic orders. In our tests, r²SCAN's volumes for metals with moments on uranium ran from 4% too small to 7% too large.", "DFT can miss strong correlation in the 5f bands of uranium, so the real states at the Fermi level may be quite different.", "r²SCAN can give a metal moments that are too large, or that the real one lacks, and can choose the wrong order."], "caution": "The crystal's structure or ground state is in some doubt; see the notes after the results.", "structure": {"cell": {"a": 3.888, "c": 7.681}, "sites": [["U", "2d", "1/3", "2/3", 0.2365], ["P", "1a", 0, 0, 0], ["H", "2d", "1/3", "2/3", 0.7539], ["Se", "1b", 0, 0, 0.5]], "relaxed_in": "r²SCAN", "starting_structure": "a calculated one from the Alexandria database"}, "values": {"mean_charges_e": {"U": 1.84, "P": -1.41, "H": -0.57, "Se": -1.13}, "mean_basin_volumes_Å3": {"U": 19.5, "P": 23.3, "H": 6.4, "Se": 25.6}}, "ground_state": {"method": "r²SCAN", "program": "our DFT code", "energy_above_hull_meV_per_atom": 0, "magnetic_order": "antiferromagnetic", "kind_of_order_is_decided_in_this_method": false}, "notes_on_the_results": {"notes": ["The remaining notes are on the crystal's structure and ground state.", "The ground state's moments on uranium are the spins alone, without the orbital moments that spin–orbit coupling brings. The real moments on uranium, and their order, may be quite different, and in many such metals they vanish.", "The magnetic order is undecided, since the lowest states are too close to rank with confidence."]}, "run_times": {"this_property": ["Our DFT code, r²SCAN single point with Bader charges (12 atoms, 676 k-points, spin-polarised): 60 s on 16 vCPUs (Intel Xeon)."]}}